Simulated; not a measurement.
{"material": "amorphous Zn₀.₆Sc₀.₄O₁.₀₃N₀.₁₁ on GaN", "family": "amorphous insulators on GaN and silicon carbide", "design": {"channel": "GaN", "host": "Zn", "guest": "Sc", "share": 0.4, "nitrogen": 0.1}, "what": "one periodic stack of amorphous Zn₀.₆Sc₀.₄O₁.₀₃N₀.₁₁ and GaN(0001), with two interfaces", "formula": "Ga120Sc24Zn36H18N128O69", "method": "Quenched from the melt with the learned potential PET-MAD, and partly relaxed in r²SCAN with the channel's inner planes held. The barriers use this stack's line-up, HSE06 edges for the channel, and dielectric-dependent PBE0 edges for the vibrating glass. The channel is two mirrored halves, whose backs are capped with hydrogen and face each other across a gap.", "check_against_measurements": {"summary": "Barriers for holes were compared with 18 photoemission values from three groups, mostly of simple oxides on GaN. A change of insulator within one group's values was 0.63 eV off, against 1.03 eV for predicting no change, but among the metal oxides alone it was hardly better than predicting no change. Barriers for electrons failed the same check (1.6 eV off, no better than no change), and oxynitrides, the interface's own dipole and the other properties are unchecked.", "properties": {"barrier for holes": {"bar": "missed, with an error in a change of 0.63 eV, where 0.5 was allowed and predicting no change gives 1.03", "least_change_taken_as_resolved": "0.65 eV"}}, "failed": {"barrier for electrons": "an error in a change of 1.63 eV, against a bar of 0.50 and 1.60 for predicting no change"}}, "known_limit": "Against 12 measured cases on GaN and SiC, ten of this method's conduction edges were within about 0.8 eV, as often high as low. MgO's was about 3 eV too low, and that of an oxide of Al and Ti 1.5 eV too high. So a change in the barrier for electrons between insulators was no better than predicting none.", "caveats": ["By our own rule, a cell is partly crystallised if its cations' strongest Bragg peak is over half a perfect crystal's. Glassy ones have 0.15 to 0.4 of it, and some lie between.", "The hybrid's gaps of these glasses can miss those of real films by about 2 eV either way. Silica's is 9.9 eV against a measured 8.9 (Afanas'ev and Stesmans, 2000), and MgO's barriers on GaN are 2.3 eV for holes and 0.1 for electrons, against a measured 1.2 and 2.8 (Supardan and colleagues, 2019)."], "against_photoemission": "This very pair wasn't compared. In the check's ZnO on GaN, the barrier for holes is 0.71 eV below one group's measured value. Nitrogen moves the valence edge, and this design may miss by another amount.", "quench_ps": 14.4, "partly_crystallised": false, "strongest_bragg_peak_of_the_cations": 0.397, "barriers_ev": {"electrons": 0.134, "holes": 0.391}, "r2scan_gap_at_one_k_point_ev": 1.902, "largest_force_left_ev_angstrom": 0.106, "structure_from_learned_potential": {"lattice_angstrom": [[9.567, 5.524, 0.0], [-9.567, 5.524, 0.0], [0.0, 0.0, 46.863]], "sites_fractional": [["Ga", 0.0004, 0.5013, 0.5984], ["Ga", 0.1677, 0.8326, 0.5994], ["Ga", 0.0014, 0.9995, 0.5974], ["Ga", 0.1666, 0.3332, 0.5987], ["Ga", 0.3348, 0.6671, 0.5989], ["Ga", 0.3349, 0.1676, 0.5984], ["Ga", 0.5014, 0.4998, 0.5983], ["Ga", 0.6684, 0.8333, 0.5973], ["Ga", 0.501, 0.0005, 0.599], ["Ga", 0.6672, 0.3347, 0.599], ["Ga", 0.835, 0.6675, 0.6009], ["Ga", 0.8325, 0.1649, 0.5973], ["N", 0.1686, 0.6671, 0.5853], ["N", 0.3338, 0.9997, 0.5855], ["N", 0.1683, 0.1679, 0.585], ["N", 0.3335, 0.5002, 0.5854], ["N", 0.5005, 0.8335, 0.5851], ["N", 0.4993, 0.3332, 0.5845], ["N", 0.668, 0.6663, 0.585], ["N", 0.8344, 0.9993, 0.5841], ["N", 0.666, 0.1658, 0.5847], ["N", 0.8351, 0.5018, 0.5849], ["N", 0.0022, 0.8327, 0.5852], ["N", 0.0003, 0.3338, 0.5852], ["Ga", 0.1669, 0.6668, 0.5435], ["Ga", 0.3333, 0.9998, 0.5436], ["Ga", 0.1672, 0.167, 0.5433], ["Ga", 0.3336, 0.5001, 0.5435], ["Ga", 0.4999, 0.8335, 0.5433], ["Ga", 0.5001, 0.3333, 0.5432], ["Ga", 0.6674, 0.6663, 0.5435], ["Ga", 0.8335, 0.9999, 0.5428], ["Ga", 0.6663, 0.1667, 0.5433], ["Ga", 0.8334, 0.5005, 0.5436], ["Ga", 0.9999, 0.8324, 0.5436], ["Ga", 0.0002, 0.3337, 0.5433], ["N", 0.0, 0.5, 0.5296], ["N", 0.1667, 0.8333, 0.5296], ["N", 0.0, 0.0, 0.5296], ["N", 0.1667, 0.3333, 0.5296], ["N", 0.3333, 0.6667, 0.5296], ["N", 0.3333, 0.1667, 0.5296], ["N", 0.5, 0.5, 0.5296], ["N", 0.6667, 0.8333, 0.5296], ["N", 0.5, 0.0, 0.5296], ["N", 0.6667, 0.3333, 0.5296], ["N", 0.8333, 0.6667, 0.5296], ["N", 0.8333, 0.1667, 0.5296], ["Ga", 0.0, 0.5, 0.4879], ["Ga", 0.1667, 0.8333, 0.4879], ["Ga", 0.0, 0.0, 0.4879], ["Ga", 0.1667, 0.3333, 0.4879], ["Ga", 0.3333, 0.6667, 0.4879], ["Ga", 0.3333, 0.1667, 0.4879], ["Ga", 0.5, 0.5, 0.4879], ["Ga", 0.6667, 0.8333, 0.4879], ["Ga", 0.5, 0.0, 0.4879], ["Ga", 0.6667, 0.3333, 0.4879], ["Ga", 0.8333, 0.6667, 0.4879], ["Ga", 0.8333, 0.1667, 0.4879], ["N", 0.1667, 0.6667, 0.4742], ["N", 0.3333, 1.0, 0.4742], ["N", 0.1667, 0.1667, 0.4742], ["N", 0.3333, 0.5, 0.4742], ["N", 0.5, 0.8333, 0.4742], ["N", 0.5, 0.3333, 0.4742], ["N", 0.6667, 0.6667, 0.4742], ["N", 0.8333, 1.0, 0.4742], ["N", 0.6667, 0.1667, 0.4742], ["N", 0.8333, 0.5, 0.4742], ["N", 0.0, 0.8333, 0.4742], ["N", 1.0, 0.3333, 0.4742], ["Ga", 0.1667, 0.6667, 0.4325], ["Ga", 0.3333, 1.0, 0.4325], ["Ga", 0.1667, 0.1667, 0.4325], ["Ga", 0.3333, 0.5, 0.4325], ["Ga", 0.5, 0.8333, 0.4325], ["Ga", 0.5, 0.3333, 0.4325], ["Ga", 0.6667, 0.6667, 0.4325], ["Ga", 0.8333, 1.0, 0.4325], ["Ga", 0.6667, 0.1667, 0.4325], ["Ga", 0.8333, 0.5, 0.4325], ["Ga", 0.0, 0.8333, 0.4325], ["Ga", 1.0, 0.3333, 0.4325], ["N", 0.0, 0.5, 0.4188], ["N", 0.1667, 0.8333, 0.4188], ["N", 0.0, 0.0, 0.4188], ["N", 0.1667, 0.3333, 0.4188], ["N", 0.3333, 0.6667, 0.4188], ["N", 0.3333, 0.1667, 0.4188], ["N", 0.5, 0.5, 0.4188], ["N", 0.6667, 0.8333, 0.4188], ["N", 0.5, 0.0, 0.4188], ["N", 0.6667, 0.3333, 0.4188], ["N", 0.8333, 0.6667, 0.4188], ["N", 0.8333, 0.1667, 0.4188], ["Ga", 0.0, 0.5, 0.377], ["Ga", 0.1667, 0.8333, 0.377], ["Ga", 0.0, 0.0, 0.377], ["Ga", 0.1667, 0.3333, 0.377], ["Ga", 0.3333, 0.6667, 0.377], ["Ga", 0.3333, 0.1667, 0.377], ["Ga", 0.5, 0.5, 0.377], ["Ga", 0.6667, 0.8333, 0.377], ["Ga", 0.5, 0.0, 0.377], ["Ga", 0.6667, 0.3333, 0.377], ["Ga", 0.8333, 0.6667, 0.377], ["Ga", 0.8333, 0.1667, 0.377], ["N", 0.1667, 0.6667, 0.3634], ["N", 0.3333, 1.0, 0.3634], ["N", 0.1667, 0.1667, 0.3634], ["N", 0.3333, 0.5, 0.3634], ["N", 0.5, 0.8333, 0.3634], ["N", 0.5, 0.3333, 0.3634], ["N", 0.6667, 0.6667, 0.3634], ["N", 0.8333, 1.0, 0.3634], ["N", 0.6667, 0.1667, 0.3634], ["N", 0.8333, 0.5, 0.3634], ["N", 0.0, 0.8333, 0.3634], ["N", 1.0, 0.3333, 0.3634], ["H", 0.3333, 1.0, 0.3416], ["H", 0.1667, 0.1667, 0.3416], ["H", 0.3333, 0.5, 0.3416], ["H", 0.5, 0.8333, 0.3416], ["H", 0.6667, 0.6667, 0.3416], ["H", 0.6667, 0.1667, 0.3416], ["H", 0.8333, 0.5, 0.3416], ["H", 0.0, 0.8333, 0.3416], ["H", 1.0, 0.3333, 0.3416], ["Ga", 0.9992, 0.5035, 0.9994], ["Ga", 0.1695, 0.8346, 0.9999], ["Ga", 0.9987, 0.9992, 0.9994], ["Ga", 0.1674, 0.3353, 0.9993], ["Ga", 0.3279, 0.6648, 0.9991], ["Ga", 0.3311, 0.1649, 0.9985], ["Ga", 0.5008, 0.4986, 0.0006], ["Ga", 0.6633, 0.8302, 0.0007], ["Ga", 0.5036, 0.0011, 0.0018], ["Ga", 0.6653, 0.3311, 0.9983], ["Ga", 0.8329, 0.6673, 0.0015], ["Ga", 0.8349, 0.1661, 0.0006], ["N", 0.1636, 0.6673, 0.0141], ["N", 0.335, 0.0021, 0.0134], ["N", 0.1656, 0.1668, 0.0124], ["N", 0.333, 0.4991, 0.0135], ["N", 0.4974, 0.8311, 0.014], ["N", 0.4972, 0.3295, 0.0131], ["N", 0.6653, 0.6656, 0.0143], ["N", 0.8325, 0.9977, 0.0135], ["N", 0.6696, 0.1678, 0.0142], ["N", 0.8314, 0.4987, 0.0136], ["N", 0.0024, 0.8357, 0.0134], ["N", 0.0015, 0.3362, 0.0128], ["Ga", 0.1663, 0.6667, 0.0554], ["Ga", 0.3334, 0.0005, 0.0553], ["Ga", 0.1669, 0.167, 0.0548], ["Ga", 0.3333, 0.5001, 0.0551], ["Ga", 0.4994, 0.8326, 0.0555], ["Ga", 0.4998, 0.3325, 0.0549], ["Ga", 0.6663, 0.6664, 0.0558], ["Ga", 0.8334, 0.9997, 0.0553], ["Ga", 0.6674, 0.1675, 0.0555], ["Ga", 0.833, 0.4992, 0.0552], ["Ga", 0.0007, 0.8339, 0.0553], ["Ga", 0.0006, 0.3342, 0.055], ["N", 0.0, 0.5, 0.0691], ["N", 0.1667, 0.8333, 0.0691], ["N", 0.0, 0.0, 0.0691], ["N", 0.1667, 0.3333, 0.0691], ["N", 0.3333, 0.6667, 0.0691], ["N", 0.3333, 0.1667, 0.0691], ["N", 0.5, 0.5, 0.0691], ["N", 0.6667, 0.8333, 0.0691], ["N", 0.5, 0.0, 0.0691], ["N", 0.6667, 0.3333, 0.0691], ["N", 0.8333, 0.6667, 0.0691], ["N", 0.8333, 0.1667, 0.0691], ["Ga", 0.0, 0.5, 0.1108], ["Ga", 0.1667, 0.8333, 0.1108], ["Ga", 0.0, 0.0, 0.1108], ["Ga", 0.1667, 0.3333, 0.1108], ["Ga", 0.3333, 0.6667, 0.1108], ["Ga", 0.3333, 0.1667, 0.1108], ["Ga", 0.5, 0.5, 0.1108], ["Ga", 0.6667, 0.8333, 0.1108], ["Ga", 0.5, 0.0, 0.1108], ["Ga", 0.6667, 0.3333, 0.1108], ["Ga", 0.8333, 0.6667, 0.1108], ["Ga", 0.8333, 0.1667, 0.1108], ["N", 0.1667, 0.6667, 0.1245], ["N", 0.3333, 1.0, 0.1245], ["N", 0.1667, 0.1667, 0.1245], ["N", 0.3333, 0.5, 0.1245], ["N", 0.5, 0.8333, 0.1245], ["N", 0.5, 0.3333, 0.1245], ["N", 0.6667, 0.6667, 0.1245], ["N", 0.8333, 1.0, 0.1245], ["N", 0.6667, 0.1667, 0.1245], ["N", 0.8333, 0.5, 0.1245], ["N", 0.0, 0.8333, 0.1245], ["N", 1.0, 0.3333, 0.1245], ["Ga", 0.1667, 0.6667, 0.1663], ["Ga", 0.3333, 1.0, 0.1663], ["Ga", 0.1667, 0.1667, 0.1663], ["Ga", 0.3333, 0.5, 0.1663], ["Ga", 0.5, 0.8333, 0.1663], ["Ga", 0.5, 0.3333, 0.1663], ["Ga", 0.6667, 0.6667, 0.1663], ["Ga", 0.8333, 1.0, 0.1663], ["Ga", 0.6667, 0.1667, 0.1663], ["Ga", 0.8333, 0.5, 0.1663], ["Ga", 0.0, 0.8333, 0.1663], ["Ga", 1.0, 0.3333, 0.1663], ["N", 0.0, 0.5, 0.1799], ["N", 0.1667, 0.8333, 0.1799], ["N", 0.0, 0.0, 0.1799], ["N", 0.1667, 0.3333, 0.1799], ["N", 0.3333, 0.6667, 0.1799], ["N", 0.3333, 0.1667, 0.1799], ["N", 0.5, 0.5, 0.1799], ["N", 0.6667, 0.8333, 0.1799], ["N", 0.5, 0.0, 0.1799], ["N", 0.6667, 0.3333, 0.1799], ["N", 0.8333, 0.6667, 0.1799], ["N", 0.8333, 0.1667, 0.1799], ["Ga", 0.0, 0.5, 0.2217], ["Ga", 0.1667, 0.8333, 0.2217], ["Ga", 0.0, 0.0, 0.2217], ["Ga", 0.1667, 0.3333, 0.2217], ["Ga", 0.3333, 0.6667, 0.2217], ["Ga", 0.3333, 0.1667, 0.2217], ["Ga", 0.5, 0.5, 0.2217], ["Ga", 0.6667, 0.8333, 0.2217], ["Ga", 0.5, 0.0, 0.2217], ["Ga", 0.6667, 0.3333, 0.2217], ["Ga", 0.8333, 0.6667, 0.2217], ["Ga", 0.8333, 0.1667, 0.2217], ["N", 0.1667, 0.6667, 0.2353], ["N", 0.3333, 1.0, 0.2353], ["N", 0.1667, 0.1667, 0.2353], ["N", 0.3333, 0.5, 0.2353], ["N", 0.5, 0.8333, 0.2353], ["N", 0.5, 0.3333, 0.2353], ["N", 0.6667, 0.6667, 0.2353], ["N", 0.8333, 1.0, 0.2353], ["N", 0.6667, 0.1667, 0.2353], ["N", 0.8333, 0.5, 0.2353], ["N", 0.0, 0.8333, 0.2353], ["N", 1.0, 0.3333, 0.2353], ["H", 0.3333, 1.0, 0.2571], ["H", 0.1667, 0.1667, 0.2571], ["H", 0.3333, 0.5, 0.2571], ["H", 0.5, 0.8333, 0.2571], ["H", 0.6667, 0.6667, 0.2571], ["H", 0.6667, 0.1667, 0.2571], ["H", 0.8333, 0.5, 0.2571], ["H", 0.0, 0.8333, 0.2571], ["H", 1.0, 0.3333, 0.2571], ["N", 0.9911, 0.6425, 0.6941], ["Zn", 0.7169, 0.127, 0.8325], ["Zn", 0.6729, 0.6706, 0.9397], ["O", 0.6704, 0.8384, 0.6375], ["O", 0.9082, 0.2837, 0.8535], ["N", 0.0158, 0.4645, 0.7951], ["N", 0.6611, 0.3242, 0.9582], ["Sc", 0.6864, 0.8274, 0.7199], ["O", 0.8575, 0.0135, 0.7384], ["Sc", 0.5381, 0.9733, 0.8828], ["O", 0.5341, 0.6899, 0.6892], ["O", 0.4075, 0.3107, 0.9043], ["O", 0.684, 0.9933, 0.6868], ["O", 0.1759, 0.8293, 0.6396], ["O", 0.2121, 0.7214, 0.7483], ["Zn", 0.4058, 0.4346, 0.832], ["O", 0.01, 0.5065, 0.6389], ["O", 0.5326, 0.8567, 0.7369], ["O", 0.5184, 0.1192, 0.9093], ["O", 0.0714, 0.1795, 0.9015], ["Zn", 0.8671, 0.6769, 0.8908], ["N", 0.503, 0.4491, 0.7992], ["O", 0.7024, 0.0208, 0.9126], ["Sc", 0.8427, 0.9972, 0.6608], ["O", 0.1621, 0.332, 0.6388], ["O", 0.4999, 0.3515, 0.7391], ["Zn", 0.5114, 0.2358, 0.8804], ["O", 0.8339, 0.6762, 0.9622], ["Zn", 0.8999, 0.0913, 0.7751], ["O", 0.4802, 0.6323, 0.9107], ["O", 0.3488, 0.838, 0.6873], ["O", 0.6261, 0.2753, 0.7878], ["O", 0.4362, 0.9655, 0.7983], ["Zn", 0.399, 0.4805, 0.773], ["O", 0.8692, 0.3084, 0.9105], ["Sc", 0.3346, 0.636, 0.8847], ["O", 0.1729, 0.1917, 0.7346], ["Zn", 0.163, 0.1645, 0.6584], ["Sc", 0.3608, 0.9974, 0.9385], ["O", 0.1404, 0.5492, 0.8984], ["Sc", 0.1572, 0.6732, 0.9332], ["Zn", 0.9565, 0.4726, 0.7155], ["Zn", 0.6706, 0.1773, 0.6547], ["Zn", 0.0027, 0.3458, 0.943], ["Sc", 0.8283, 0.4954, 0.6603], ["Sc", 0.5001, 0.3304, 0.6618], ["O", 0.6823, 0.6487, 0.7371], ["Zn", 0.9977, 0.8332, 0.6586], ["Sc", 0.4729, 0.2142, 0.8182], ["O", 0.542, 0.1142, 0.8497], ["Zn", 0.3483, 0.5183, 0.9468], ["O", 0.8217, 0.8322, 0.9105], ["Sc", 0.5374, 0.5106, 0.8881], ["O", 0.681, 0.1682, 0.7324], ["Zn", 0.5099, 0.0063, 0.7128], ["O", 0.8463, 0.1645, 0.9609], ["Sc", 0.0317, 0.0089, 0.717], ["O", 0.332, 0.165, 0.6388], ["Zn", 0.3308, 0.497, 0.6585], ["O", 0.0011, 0.0038, 0.6368], ["Zn", 0.8186, 0.6277, 0.7139], ["Zn", 0.9906, 0.3235, 0.6557], ["O", 0.8533, 0.8628, 0.6918], ["O", 0.8179, 0.5863, 0.7975], ["O", 0.8458, 0.3204, 0.6836], ["O", 0.8303, 0.155, 0.6369], ["O", 0.3398, 0.6706, 0.6392], ["Sc", 0.8847, 0.1581, 0.8873], ["O", 0.3398, 0.4708, 0.865], ["Zn", 0.1059, 0.7761, 0.7223], ["Sc", 0.6924, 0.1773, 0.9371], ["Zn", 0.8332, 0.3662, 0.7775], ["O", 0.5155, 0.0074, 0.9616], ["O", 0.1631, 0.7968, 0.812], ["Zn", 0.0023, 0.6152, 0.8138], ["Zn", 0.8176, 0.9732, 0.94], ["O", 0.8013, 0.4594, 0.7418], ["Sc", 0.7296, 0.5519, 0.8354], ["O", 0.3182, 0.1528, 0.9572], ["O", 0.0318, 0.1702, 0.8041], ["Zn", 0.1761, 0.1415, 0.8113], ["N", 0.3062, 0.515, 0.7453], ["Sc", 0.8446, 0.1743, 0.7129], ["O", 0.1675, 0.337, 0.958], ["Sc", 0.5834, 0.0769, 0.7707], ["Zn", 0.811, 0.5023, 0.9445], ["Zn", 0.9583, 0.4574, 0.8783], ["O", 0.763, 0.1294, 0.7925], ["O", 0.6993, 0.5331, 0.912], ["O", 0.5021, 0.4965, 0.9605], ["Zn", 0.7339, 0.844, 0.8761], ["O", 0.4182, 0.7971, 0.8581], ["Zn", 0.2395, 0.2608, 0.879], ["Sc", 0.6627, 0.4871, 0.7691], ["O", 0.8984, 0.5728, 0.857], ["Sc", 0.2515, 0.8955, 0.775], ["O", 0.0032, 0.3435, 0.7333], ["O", 0.208, 0.537, 0.6905], ["O", 0.1167, 0.9246, 0.7442], ["Sc", 0.3259, 0.001, 0.6643], ["N", 0.837, 0.6711, 0.6411], ["O", 0.3475, 0.3692, 0.6873], ["O", 0.0274, 0.7294, 0.9138], ["Sc", 0.185, 0.3583, 0.7148], ["O", 0.4914, 0.1581, 0.6868], ["N", 0.6628, 0.336, 0.6385], ["Zn", 0.4843, 0.8138, 0.9452], ["O", 0.9956, 0.5105, 0.9588], ["O", 0.499, 0.9943, 0.6392], ["O", 0.3016, 0.1136, 0.7884], ["Sc", 0.1667, 0.6607, 0.6646], ["Sc", 0.5111, 0.8341, 0.6619], ["O", 0.9975, 0.9993, 0.9586], ["O", 0.6631, 0.4722, 0.6889], ["O", 0.68, 0.6677, 0.8595], ["Sc", 0.3301, 0.1641, 0.7465], ["Zn", 0.5106, 0.5043, 0.7122], ["O", 0.3674, 0.8398, 0.9126], ["Zn", 0.335, 0.8421, 0.8294], ["O", 0.1842, 0.8488, 0.9599], ["N", 0.3098, 0.6594, 0.9595], ["O", 0.7283, 0.9989, 0.8604], ["Zn", 0.6677, 0.665, 0.6553], ["O", 0.405, 0.032, 0.7445], ["Zn", 0.9947, 0.8342, 0.942], ["O", 0.004, 0.1655, 0.6869], ["O", 0.5713, 0.3806, 0.8523], ["Zn", 0.6342, 0.3088, 0.7177], ["Zn", 0.4998, 0.3298, 0.9426], ["Zn", 0.0058, 0.3195, 0.8178], ["O", 0.1542, 0.9958, 0.6834], ["O", 0.2978, 0.2075, 0.8434], ["Zn", 0.153, 0.1679, 0.9397], ["Sc", 0.3488, 0.6962, 0.7234], ["O", 0.4979, 0.4985, 0.6382], ["Zn", 0.1467, 0.5114, 0.7655], ["O", 0.6556, 0.8234, 0.9608]]}, "structure_after_r2scan": {"lattice_angstrom": [[9.567, 5.524, 0.0], [-9.567, 5.524, 0.0], [0.0, 0.0, 46.863]], "sites_fractional": [["Ga", 0.0011, 0.5013, 0.5986], ["Ga", 0.1693, 0.8336, 0.5993], ["Ga", 0.0016, 0.0002, 0.5974], ["Ga", 0.1664, 0.3334, 0.5991], ["Ga", 0.3349, 0.6678, 0.5993], ["Ga", 0.335, 0.1685, 0.5987], ["Ga", 0.5002, 0.4999, 0.598], ["Ga", 0.6681, 0.8333, 0.5978], ["Ga", 0.5018, 0.0016, 0.5995], ["Ga", 0.6671, 0.3356, 0.5991], ["Ga", 0.8385, 0.6686, 0.5998], ["Ga", 0.8322, 0.1648, 0.5977], ["N", 0.1689, 0.6675, 0.5855], ["N", 0.3353, 0.0012, 0.5858], ["N", 0.1686, 0.1687, 0.5851], ["N", 0.3328, 0.5008, 0.5855], ["N", 0.5009, 0.8344, 0.5855], ["N", 0.4991, 0.3339, 0.5845], ["N", 0.6684, 0.6668, 0.5851], ["N", 0.8339, 0.9991, 0.5844], ["N", 0.6664, 0.1665, 0.585], ["N", 0.8362, 0.5014, 0.5847], ["N", 0.0048, 0.8351, 0.5849], ["N", 0.0001, 0.3335, 0.5854], ["Ga", 0.1669, 0.6668, 0.5436], ["Ga", 0.3336, 0.0002, 0.5437], ["Ga", 0.1673, 0.1673, 0.5434], ["Ga", 0.3332, 0.5002, 0.5436], ["Ga", 0.5, 0.8337, 0.5436], ["Ga", 0.5, 0.3334, 0.5433], ["Ga", 0.6673, 0.6666, 0.5435], ["Ga", 0.8333, 0.9998, 0.543], ["Ga", 0.6663, 0.1667, 0.5435], ["Ga", 0.8336, 0.5003, 0.5435], ["Ga", 0.0005, 0.833, 0.5434], ["Ga", 0.0001, 0.3337, 0.5435], ["N", 0.0, 0.5, 0.5296], ["N", 0.1667, 0.8333, 0.5296], ["N", 0.0, 0.0, 0.5296], ["N", 0.1667, 0.3333, 0.5296], ["N", 0.3333, 0.6667, 0.5296], ["N", 0.3333, 0.1667, 0.5296], ["N", 0.5, 0.5, 0.5296], ["N", 0.6667, 0.8333, 0.5296], ["N", 0.5, 0.0, 0.5296], ["N", 0.6667, 0.3333, 0.5296], ["N", 0.8333, 0.6667, 0.5296], ["N", 0.8333, 0.1667, 0.5296], ["Ga", 0.0, 0.5, 0.4879], ["Ga", 0.1667, 0.8333, 0.4879], ["Ga", 0.0, 0.0, 0.4879], ["Ga", 0.1667, 0.3333, 0.4879], ["Ga", 0.3333, 0.6667, 0.4879], ["Ga", 0.3333, 0.1667, 0.4879], ["Ga", 0.5, 0.5, 0.4879], ["Ga", 0.6667, 0.8333, 0.4879], ["Ga", 0.5, 0.0, 0.4879], ["Ga", 0.6667, 0.3333, 0.4879], ["Ga", 0.8333, 0.6667, 0.4879], ["Ga", 0.8333, 0.1667, 0.4879], ["N", 0.1667, 0.6667, 0.4742], ["N", 0.3333, 1.0, 0.4742], ["N", 0.1667, 0.1667, 0.4742], ["N", 0.3333, 0.5, 0.4742], ["N", 0.5, 0.8333, 0.4742], ["N", 0.5, 0.3333, 0.4742], ["N", 0.6667, 0.6667, 0.4742], ["N", 0.8333, 1.0, 0.4742], ["N", 0.6667, 0.1667, 0.4742], ["N", 0.8333, 0.5, 0.4742], ["N", 0.0, 0.8333, 0.4742], ["N", 1.0, 0.3333, 0.4742], ["Ga", 0.1667, 0.6667, 0.4325], ["Ga", 0.3333, 1.0, 0.4325], ["Ga", 0.1667, 0.1667, 0.4325], ["Ga", 0.3333, 0.5, 0.4325], ["Ga", 0.5, 0.8333, 0.4325], ["Ga", 0.5, 0.3333, 0.4325], ["Ga", 0.6667, 0.6667, 0.4325], ["Ga", 0.8333, 1.0, 0.4325], ["Ga", 0.6667, 0.1667, 0.4325], ["Ga", 0.8333, 0.5, 0.4325], ["Ga", 0.0, 0.8333, 0.4325], ["Ga", 1.0, 0.3333, 0.4325], ["N", 0.0, 0.5, 0.4188], ["N", 0.1667, 0.8333, 0.4188], ["N", 0.0, 0.0, 0.4188], ["N", 0.1667, 0.3333, 0.4188], ["N", 0.3333, 0.6667, 0.4188], ["N", 0.3333, 0.1667, 0.4188], ["N", 0.5, 0.5, 0.4188], ["N", 0.6667, 0.8333, 0.4188], ["N", 0.5, 0.0, 0.4188], ["N", 0.6667, 0.3333, 0.4188], ["N", 0.8333, 0.6667, 0.4188], ["N", 0.8333, 0.1667, 0.4188], ["Ga", 0.0, 0.5, 0.377], ["Ga", 0.1667, 0.8333, 0.377], ["Ga", 0.0, 0.0, 0.377], ["Ga", 0.1667, 0.3333, 0.377], ["Ga", 0.3333, 0.6667, 0.377], ["Ga", 0.3333, 0.1667, 0.377], ["Ga", 0.5, 0.5, 0.377], ["Ga", 0.6667, 0.8333, 0.377], ["Ga", 0.5, 0.0, 0.377], ["Ga", 0.6667, 0.3333, 0.377], ["Ga", 0.8333, 0.6667, 0.377], ["Ga", 0.8333, 0.1667, 0.377], ["N", 0.1667, 0.6667, 0.3634], ["N", 0.3333, 1.0, 0.3634], ["N", 0.1667, 0.1667, 0.3634], ["N", 0.3333, 0.5, 0.3634], ["N", 0.5, 0.8333, 0.3634], ["N", 0.5, 0.3333, 0.3634], ["N", 0.6667, 0.6667, 0.3634], ["N", 0.8333, 1.0, 0.3634], ["N", 0.6667, 0.1667, 0.3634], ["N", 0.8333, 0.5, 0.3634], ["N", 0.0, 0.8333, 0.3634], ["N", 1.0, 0.3333, 0.3634], ["H", 0.3333, 1.0, 0.3416], ["H", 0.1667, 0.1667, 0.3416], ["H", 0.3333, 0.5, 0.3416], ["H", 0.5, 0.8333, 0.3416], ["H", 0.6667, 0.6667, 0.3416], ["H", 0.6667, 0.1667, 0.3416], ["H", 0.8333, 0.5, 0.3416], ["H", 0.0, 0.8333, 0.3416], ["H", 1.0, 0.3333, 0.3416], ["Ga", 0.9988, 0.5031, 0.9992], ["Ga", 0.1675, 0.8336, 0.999], ["Ga", 0.9986, 0.9982, 0.9995], ["Ga", 0.1669, 0.3349, 0.9991], ["Ga", 0.3267, 0.6642, 0.9988], ["Ga", 0.3304, 0.1648, 0.9987], ["Ga", 0.5002, 0.4984, 0.0005], ["Ga", 0.6613, 0.8288, 0.0013], ["Ga", 0.5024, 0.0008, 0.0019], ["Ga", 0.665, 0.331, 0.9986], ["Ga", 0.8327, 0.6672, 0.0016], ["Ga", 0.8342, 0.1655, 0.0009], ["N", 0.1629, 0.6673, 0.0138], ["N", 0.3332, 0.0009, 0.0132], ["N", 0.1651, 0.1669, 0.0126], ["N", 0.3325, 0.4989, 0.0134], ["N", 0.4958, 0.8308, 0.0142], ["N", 0.4967, 0.3296, 0.0133], ["N", 0.6648, 0.6647, 0.0145], ["N", 0.832, 0.9968, 0.0136], ["N", 0.6688, 0.1671, 0.0143], ["N", 0.8317, 0.4986, 0.0137], ["N", 0.0024, 0.8351, 0.0135], ["N", 0.0013, 0.336, 0.0129], ["Ga", 0.1662, 0.6669, 0.0551], ["Ga", 0.3329, 0.0002, 0.0551], ["Ga", 0.1669, 0.1671, 0.0548], ["Ga", 0.3332, 0.5001, 0.055], ["Ga", 0.499, 0.8325, 0.0555], ["Ga", 0.4996, 0.3326, 0.0549], ["Ga", 0.6662, 0.6662, 0.0558], ["Ga", 0.8333, 0.9995, 0.0553], ["Ga", 0.6672, 0.1673, 0.0555], ["Ga", 0.8332, 0.4993, 0.0551], ["Ga", 0.0009, 0.8338, 0.0552], ["Ga", 0.0007, 0.3344, 0.0549], ["N", 0.0, 0.5, 0.0691], ["N", 0.1667, 0.8333, 0.0691], ["N", 0.0, 0.0, 0.0691], ["N", 0.1667, 0.3333, 0.0691], ["N", 0.3333, 0.6667, 0.0691], ["N", 0.3333, 0.1667, 0.0691], ["N", 0.5, 0.5, 0.0691], ["N", 0.6667, 0.8333, 0.0691], ["N", 0.5, 0.0, 0.0691], ["N", 0.6667, 0.3333, 0.0691], ["N", 0.8333, 0.6667, 0.0691], ["N", 0.8333, 0.1667, 0.0691], ["Ga", 0.0, 0.5, 0.1108], ["Ga", 0.1667, 0.8333, 0.1108], ["Ga", 0.0, 0.0, 0.1108], ["Ga", 0.1667, 0.3333, 0.1108], ["Ga", 0.3333, 0.6667, 0.1108], ["Ga", 0.3333, 0.1667, 0.1108], ["Ga", 0.5, 0.5, 0.1108], ["Ga", 0.6667, 0.8333, 0.1108], ["Ga", 0.5, 0.0, 0.1108], ["Ga", 0.6667, 0.3333, 0.1108], ["Ga", 0.8333, 0.6667, 0.1108], ["Ga", 0.8333, 0.1667, 0.1108], ["N", 0.1667, 0.6667, 0.1245], ["N", 0.3333, 1.0, 0.1245], ["N", 0.1667, 0.1667, 0.1245], ["N", 0.3333, 0.5, 0.1245], ["N", 0.5, 0.8333, 0.1245], ["N", 0.5, 0.3333, 0.1245], ["N", 0.6667, 0.6667, 0.1245], ["N", 0.8333, 1.0, 0.1245], ["N", 0.6667, 0.1667, 0.1245], ["N", 0.8333, 0.5, 0.1245], ["N", 0.0, 0.8333, 0.1245], ["N", 1.0, 0.3333, 0.1245], ["Ga", 0.1667, 0.6667, 0.1663], ["Ga", 0.3333, 1.0, 0.1663], ["Ga", 0.1667, 0.1667, 0.1663], ["Ga", 0.3333, 0.5, 0.1663], ["Ga", 0.5, 0.8333, 0.1663], ["Ga", 0.5, 0.3333, 0.1663], ["Ga", 0.6667, 0.6667, 0.1663], ["Ga", 0.8333, 1.0, 0.1663], ["Ga", 0.6667, 0.1667, 0.1663], ["Ga", 0.8333, 0.5, 0.1663], ["Ga", 0.0, 0.8333, 0.1663], ["Ga", 1.0, 0.3333, 0.1663], ["N", 0.0, 0.5, 0.1799], ["N", 0.1667, 0.8333, 0.1799], ["N", 0.0, 0.0, 0.1799], ["N", 0.1667, 0.3333, 0.1799], ["N", 0.3333, 0.6667, 0.1799], ["N", 0.3333, 0.1667, 0.1799], ["N", 0.5, 0.5, 0.1799], ["N", 0.6667, 0.8333, 0.1799], ["N", 0.5, 0.0, 0.1799], ["N", 0.6667, 0.3333, 0.1799], ["N", 0.8333, 0.6667, 0.1799], ["N", 0.8333, 0.1667, 0.1799], ["Ga", 0.0, 0.5, 0.2217], ["Ga", 0.1667, 0.8333, 0.2217], ["Ga", 0.0, 0.0, 0.2217], ["Ga", 0.1667, 0.3333, 0.2217], ["Ga", 0.3333, 0.6667, 0.2217], ["Ga", 0.3333, 0.1667, 0.2217], ["Ga", 0.5, 0.5, 0.2217], ["Ga", 0.6667, 0.8333, 0.2217], ["Ga", 0.5, 0.0, 0.2217], ["Ga", 0.6667, 0.3333, 0.2217], ["Ga", 0.8333, 0.6667, 0.2217], ["Ga", 0.8333, 0.1667, 0.2217], ["N", 0.1667, 0.6667, 0.2353], ["N", 0.3333, 1.0, 0.2353], ["N", 0.1667, 0.1667, 0.2353], ["N", 0.3333, 0.5, 0.2353], ["N", 0.5, 0.8333, 0.2353], ["N", 0.5, 0.3333, 0.2353], ["N", 0.6667, 0.6667, 0.2353], ["N", 0.8333, 1.0, 0.2353], ["N", 0.6667, 0.1667, 0.2353], ["N", 0.8333, 0.5, 0.2353], ["N", 0.0, 0.8333, 0.2353], ["N", 1.0, 0.3333, 0.2353], ["H", 0.3333, 1.0, 0.2571], ["H", 0.1667, 0.1667, 0.2571], ["H", 0.3333, 0.5, 0.2571], ["H", 0.5, 0.8333, 0.2571], ["H", 0.6667, 0.6667, 0.2571], ["H", 0.6667, 0.1667, 0.2571], ["H", 0.8333, 0.5, 0.2571], ["H", 0.0, 0.8333, 0.2571], ["H", 1.0, 0.3333, 0.2571], ["N", 0.99, 0.6447, 0.6932], ["Zn", 0.7159, 0.0994, 0.8336], ["Zn", 0.6716, 0.6685, 0.9401], ["O", 0.6679, 0.8326, 0.6384], ["O", 0.9038, 0.2612, 0.8537], ["N", 0.0082, 0.4483, 0.7951], ["N", 0.6613, 0.3234, 0.9587], ["Sc", 0.6814, 0.8379, 0.7205], ["O", 0.8589, 0.0161, 0.738], ["Sc", 0.5309, 0.9595, 0.8845], ["O", 0.5145, 0.697, 0.6939], ["O", 0.4097, 0.3049, 0.9041], ["O", 0.6852, 0.9882, 0.6878], ["O", 0.1805, 0.8324, 0.6394], ["O", 0.2085, 0.7196, 0.7485], ["Zn", 0.4108, 0.3993, 0.8308], ["O", 0.0105, 0.5055, 0.6391], ["O", 0.5309, 0.8662, 0.7402], ["O", 0.516, 0.115, 0.9094], ["O", 0.0721, 0.1708, 0.9017], ["Zn", 0.8617, 0.644, 0.8875], ["N", 0.5344, 0.4969, 0.8001], ["O", 0.6932, 0.013, 0.9144], ["Sc", 0.8425, 0.9955, 0.6613], ["O", 0.1612, 0.3322, 0.6391], ["O", 0.5044, 0.3606, 0.7396], ["Zn", 0.5127, 0.229, 0.8798], ["O", 0.8326, 0.6737, 0.9626], ["Zn", 0.8875, 0.0675, 0.7767], ["O", 0.4764, 0.624, 0.909], ["O", 0.3492, 0.8435, 0.6877], ["O", 0.6199, 0.2487, 0.7894], ["O", 0.4253, 0.9685, 0.8], ["Zn", 0.4151, 0.515, 0.7758], ["O", 0.8679, 0.2984, 0.9104], ["Sc", 0.3277, 0.6141, 0.8822], ["O", 0.1777, 0.1913, 0.7335], ["Zn", 0.1613, 0.1649, 0.6588], ["Sc", 0.357, 0.9972, 0.9386], ["O", 0.1374, 0.5385, 0.898], ["Sc", 0.1567, 0.6717, 0.9321], ["Zn", 0.9468, 0.4744, 0.7161], ["Zn", 0.6706, 0.1807, 0.6553], ["Zn", 0.0024, 0.3442, 0.9429], ["Sc", 0.8288, 0.4959, 0.66], ["Sc", 0.4992, 0.3348, 0.6623], ["O", 0.6859, 0.6616, 0.7362], ["Zn", 0.0052, 0.8364, 0.6576], ["Sc", 0.4661, 0.1615, 0.8177], ["O", 0.5449, 0.0988, 0.8514], ["Zn", 0.3487, 0.5186, 0.946], ["O", 0.8208, 0.8371, 0.9149], ["Sc", 0.5387, 0.5022, 0.8875], ["O", 0.6756, 0.1625, 0.7326], ["Zn", 0.4995, 0.0104, 0.713], ["O", 0.8439, 0.1628, 0.9614], ["Sc", 0.0325, 0.0082, 0.7176], ["O", 0.3327, 0.1683, 0.6391], ["Zn", 0.3278, 0.4993, 0.6589], ["O", 0.0003, 0.004, 0.6368], ["Zn", 0.8205, 0.6582, 0.7078], ["Zn", 0.9886, 0.3208, 0.6563], ["O", 0.8494, 0.8546, 0.692], ["O", 0.8204, 0.5681, 0.7956], ["O", 0.8412, 0.319, 0.6835], ["O", 0.8279, 0.1523, 0.6374], ["O", 0.3402, 0.6726, 0.6395], ["Sc", 0.8801, 0.1423, 0.8886], ["O", 0.3424, 0.4565, 0.8631], ["Zn", 0.0992, 0.7682, 0.7231], ["Sc", 0.689, 0.1759, 0.9372], ["Zn", 0.821, 0.3799, 0.7799], ["O", 0.5116, 0.0066, 0.9619], ["O", 0.1578, 0.7833, 0.8116], ["Zn", 0.0023, 0.5991, 0.8162], ["Zn", 0.8131, 0.9743, 0.9428], ["O", 0.795, 0.4564, 0.7415], ["Sc", 0.718, 0.5407, 0.832], ["O", 0.3185, 0.1532, 0.9576], ["O", 0.0186, 0.1468, 0.8057], ["Zn", 0.17, 0.1308, 0.8133], ["N", 0.3086, 0.5166, 0.7463], ["Sc", 0.8449, 0.1773, 0.7137], ["O", 0.1667, 0.3359, 0.958], ["Sc", 0.5784, 0.0511, 0.7698], ["Zn", 0.8125, 0.5018, 0.9447], ["Zn", 0.955, 0.4378, 0.8774], ["O", 0.7337, 0.0695, 0.7943], ["O", 0.6963, 0.5263, 0.9127], ["O", 0.501, 0.4959, 0.9606], ["Zn", 0.7398, 0.8326, 0.879], ["O", 0.4122, 0.7849, 0.858], ["Zn", 0.2409, 0.2551, 0.8795], ["Sc", 0.6703, 0.5137, 0.7659], ["O", 0.8921, 0.5455, 0.8542], ["Sc", 0.2374, 0.8909, 0.7748], ["O", 0.0061, 0.3495, 0.732], ["O", 0.2098, 0.54, 0.6906], ["O", 0.0983, 0.9117, 0.7453], ["Sc", 0.3269, 0.0043, 0.6643], ["N", 0.8476, 0.6741, 0.6397], ["O", 0.3485, 0.3743, 0.6873], ["O", 0.0159, 0.7172, 0.9127], ["Sc", 0.1872, 0.361, 0.7155], ["O", 0.4924, 0.1653, 0.6873], ["N", 0.6607, 0.3379, 0.6385], ["Zn", 0.4823, 0.8158, 0.9452], ["O", 0.9958, 0.5086, 0.9586], ["O", 0.5008, 0.9973, 0.6399], ["O", 0.2929, 0.1071, 0.7886], ["Sc", 0.1656, 0.6614, 0.6652], ["Sc", 0.5094, 0.834, 0.6629], ["O", 0.9975, 0.9981, 0.9593], ["O", 0.6629, 0.4876, 0.6874], ["O", 0.7076, 0.6638, 0.8619], ["Sc", 0.3373, 0.174, 0.7482], ["Zn", 0.5077, 0.5112, 0.7126], ["O", 0.36, 0.8387, 0.9129], ["Zn", 0.3276, 0.8251, 0.8291], ["O", 0.1797, 0.8456, 0.9589], ["N", 0.3089, 0.6584, 0.9592], ["O", 0.7248, 0.9797, 0.8629], ["Zn", 0.6744, 0.6598, 0.6513], ["O", 0.3945, 0.0287, 0.7451], ["Zn", 0.9797, 0.8298, 0.939], ["O", 0.0007, 0.1635, 0.6868], ["O", 0.5694, 0.3753, 0.8523], ["Zn", 0.6342, 0.3102, 0.719], ["Zn", 0.501, 0.3294, 0.9426], ["Zn", 0.9952, 0.3012, 0.8171], ["O", 0.1532, 0.9967, 0.6832], ["O", 0.3005, 0.1934, 0.8437], ["Zn", 0.1513, 0.1649, 0.9402], ["Sc", 0.3509, 0.6983, 0.7239], ["O", 0.4962, 0.5018, 0.638], ["Zn", 0.1398, 0.5021, 0.7652], ["O", 0.6496, 0.819, 0.9617]]}, "definitions": "The barrier for holes is the channel's valence edge less the insulator's, and that for electrons is the insulator's conduction edge less the channel's. By our own rule, the glass's valence edge passes over one filled level for every 20 anions, which in oxides usually puts it 0.2 to 0.7 eV under the highest, and with nitrogen can put it further. Its conduction edge passes over up to as many empty levels that are spread over fewer than ten atoms.", "run_times": ["r²SCAN and HSE06 on the channel's crystal (4 atoms): 11 s on 16 vCPUs (Intel Xeon).", "melt, quench and vibrations of the glass with PET-MAD, 6 runs (124 atoms): 908 to 1,030 s each on 4 vCPUs (Intel Xeon).", "r²SCAN relaxation of the glass in the DFT code, 6 runs (124 atoms): 237 to 978 s each on 16 vCPUs (Intel Xeon).", "levels of the glass in the DFT code, once with HSE06 and twice with dielectric-dependent PBE0, 6 runs (124 atoms): 455 to 862 s each on 16 vCPUs (AMD EPYC, Intel Xeon).", "melt and quench of the insulator on the channel with PET-MAD, 10 runs (305 atoms): 1,320 to 2,034 s each on 16 vCPUs (AMD EPYC).", "r²SCAN relaxation of the stack in the DFT code, 10 runs (395 atoms): 341 to 749 s each on 16 vCPUs (AMD EPYC, Intel Xeon)."]}